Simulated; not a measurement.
{"formula": "Mn", "space_group": "Im-3m", "property": "Bader charges", "method": {"name": "r²SCAN, with Bader's analysis of the density", "program": "our DFT code", "known_error": "In our tests on over 100 crystals, our DFT code's and VASP's mean charges of an element differed by 0.01 e in the median, and by about 0.3 e at most, in perchlorates, where our DFT code's match a calculation with all the electrons."}, "notes": ["A Bader charge is not an oxidation state: in a salt it's usually smaller, and in an alloy it also counts how the atoms share the space.", "Our own script averages the atoms' charges, and gives any maximum of the density on a bond between two like atoms of a non-metal or metalloid to those atoms.", "Electrons between the atoms, as in an electride, count as an atom's unless the density has a maximum there.", "The remaining notes are on the crystal's structure and ground state.", "r²SCAN can give a metal moments that are too large, or that the real one lacks, and can choose the wrong order.", "r²SCAN's large moments on Mn made several metals' volumes over 5% too large in our tests."], "values": {"mean_charges_e": {"Mn": 0.0}, "mean_basin_volumes_Å3": {"Mn": 14.9}}, "structure": {"cell": {"a": 3.102}, "sites": [["Mn", "2a", 0, 0, 0]], "relaxed_in": "r²SCAN", "starting_structure": "a calculated one from the Open Quantum Materials Database"}, "ground_state": {"method": "r²SCAN", "program": "our DFT code", "energy_above_hull_meV_per_atom": 0, "magnetic_order": "antiferromagnetic"}, "notes_on_the_results": {"notes": ["The remaining notes are on the crystal's structure and ground state.", "The crystal's relaxation began in space group P6_3/mmc with 4 atoms in the primitive cell, and didn't keep that symmetry, though it ended within 0.03 Å of some that it had lacked."]}, "run_times": {"this_property": ["Our DFT code, r²SCAN single point with Bader charges (8 atoms, 704 k-points, spin-polarised): 29 s on 16 vCPUs (AMD EPYC)."]}}